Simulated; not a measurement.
{"formula": "Pd12CuAg3", "space_group": "P4/mmm", "property": "plasma frequency and Fermi velocity", "method": {"name": "r²SCAN", "program": "The DFT code and BoltzTraP2 26.3.1", "known_error": "In our tests on 28 metals, its plasma frequencies missed the measured ones by 13% in the median and were mostly too high, most of all in the magnets Fe and FeSn, at 1.7 and 2.6 times the measured."}, "notes": ["The sums over the Fermi surface are at 300 K, without spin–orbit coupling. The plasma frequency is Drude's, unscreened. All electrons are taken to have one mean free path λ, which isn't calculated. Correlations that make electrons heavier are left out.", "These are the figures of the magnetic order that is given, and can change much with that order."], "caution": "Some of these results are doubtful; see the notes after them.", "structure": {"cell": {"a": 3.931, "c": 15.65}, "sites": [["Pd", "1a", 0, 0, 0], ["Pd", "1b", 0, 0, 0.5], ["Pd", "2g", 0, 0, 0.2451], ["Pd", "4i", 0, 0.5, 0.1178], ["Pd", "4i", 0, 0.5, 0.3727], ["Cu", "1c", 0.5, 0.5, 0], ["Ag", "1d", 0.5, 0.5, 0.5], ["Ag", "2h", 0.5, 0.5, 0.2455]], "relaxed_in": "r²SCAN", "starting_structure": "a calculated one from the Alexandria database"}, "values": {"plasma_frequency_eV": 5.68, "rms_fermi_velocity_1e5_m_per_s": 4.38, "resistivity_times_mean_free_path_1e-16_ohm_m2": 8.55, "lowest_plasma_frequency_eV": 5.46, "highest_plasma_frequency_eV": 5.79, "resistivity_times_mean_free_path_along_best_axis_1e-16_ohm_m2": 8.24, "resistivity_times_mean_free_path_along_worst_axis_1e-16_ohm_m2": 9.25, "spin_polarisation_of_current_percent": 10}, "ground_state": {"method": "r²SCAN", "program": "dft", "energy_above_hull_meV_per_atom": 9, "magnetic_order": "ferromagnetic", "kind_of_order_is_decided_in_this_method": false}, "notes_on_the_results": {"notes": ["The plasma frequency is 5.79 eV in the ab plane and 5.46 along c, with a root mean square of 5.68.", "The resistivity times λ is 8.24 × 10⁻¹⁶ Ω m² in the ab plane and 9.25 along c, with a harmonic mean of 8.55.", "The mean plasma frequency is 4.22 eV for the majority spin and 3.81 eV for the minority spin, which add in squares. In these sums the two spins have 0.42 and 0.56 states per eV and atom, with root-mean-square velocities of 4.97 and 3.88 × 10⁵ m/s. With one relaxation time, the current's spin polarisation is 10%, in favour of the majority spin.", "A check of the slopes at some points suggests that the interpolation makes the plasma frequency about 3% too low.", "The remaining notes are on the crystal's structure and ground state.", "The magnetic order is undecided, since the lowest states are too close to rank with confidence. DFT often gives a metal weak moments that the real one lacks, so this one's may not be real."]}, "run_times": {"this_property": ["r²SCAN single point with band energies, 78 runs (16 atoms, 864 k-points, spin-polarised): from 44 s (bands at 257 k-points) to 3.4 min (bands at 250 k-points) on 16 vCPUs, summing to 2.8 h.", "BoltzTraP2, band interpolation and Boltzmann transport, 5 runs (16 atoms): from 12 s (26 bands, 44 irreducible k-points) to 41 s (26 bands, 1,377 irreducible k-points) on 4 vCPUs (AMD EPYC), summing to 1.9 min.", "BoltzTraP2, band interpolation and Boltzmann transport, 2 runs (16 atoms, 26 bands): 93 s (3,750 irreducible k-points) and 8.4 min (10,008 irreducible k-points) on 32 vCPUs (AMD EPYC).", "Together these used 51 vCPU-hours."]}}